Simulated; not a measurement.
{"formula": "Cs4SnO4", "space_group": "P2_1/c", "property": "effective masses", "method": {"name": "r²SCAN+rVV10 without spin–orbit coupling or phonons, as the bare bands' conductivity masses, averaged over each edge's carriers at 300 K", "program": "The DFT code and BoltzTraP2 26.3.1", "known_error": "We have no test on bands as narrow as its holes', whose masses depend strongly on the functional, and whose real carriers often hop as small polarons, while in our tests the electrons' masses of 12 semiconductors were 8% off HSE06's."}, "notes": ["A carrier's mass is the harmonic mean over directions.", "The distance to the next band is the least at one k-point, among the states within 0.1 eV of the edge.", "A density-of-states mass gives the effective density of states at 300 K, and can lie under the conductivity mass where a band isn't parabolic.", "Coordinates of k are in the reciprocal axes of the conventional cell.", "The remaining notes are on the crystal's structure and ground state.", "The gap in r²SCAN+rVV10 is typically 20 to 30% too narrow, by our tests."], "values": {"electron_mass_mₑ": 0.39, "electron_masses_by_direction_mₑ": {"at 7° from the normal to the ab plane": 0.37, "along b": 0.38, "at 7° from a": 0.41}, "electron_density_of_states_mass_mₑ": 0.38, "effective_density_of_conduction_states_at_300_K_per_cm3": 5.9e+18, "conduction_bottom_at": "Γ", "distance_to_the_next_conduction_band_eV": 1.12, "hole_mass_mₑ": 17, "hole_masses_by_direction_mₑ": {"along b": 8.4, "at 11° from the normal to the bc plane": 32, "at 11° from c": 46}, "hole_density_of_states_mass_mₑ": 15, "effective_density_of_valence_states_at_300_K_per_cm3": 1.5e+21, "valence_top_at": "zone-boundary point k = (0, 0.5, 0.5)", "distance_to_the_next_valence_band_eV": 0.0}, "structure": {"cell": {"a": 11.756, "b": 7.211, "c": 11.526, "beta": 111.82}, "sites": [["Cs", "4e", 0.068, 0.078, 0.2108], ["Cs", "4e", 0.1549, 0.6171, 0.0744], ["Cs", "4e", 0.3753, 0.6722, 0.8933], ["Cs", "4e", 0.4184, 0.1767, 0.7869], ["Sn", "4e", 0.2387, 0.1208, 0.9885], ["O", "4e", 0.0812, 0.2251, 0.9802], ["O", "4e", 0.2068, 0.5171, 0.3315], ["O", "4e", 0.3166, 0.5368, 0.6379], ["O", "4e", 0.3508, 0.1692, 0.5005]], "relaxed_in": "r²SCAN+rVV10", "starting_structure": "a measured one from the Crystallography Open Database"}, "ground_state": {"method": "r²SCAN+rVV10", "program": "dft", "energy_above_hull_meV_per_atom": 0, "magnetic_order": "none"}, "notes_on_the_results": {"notes": ["The valence band comes within 0.02 eV of its top at Γ too.", "Two bands meet at the valence top, to within 5 meV.", "The remaining notes are on the crystal's structure and ground state.", "An estimate puts this formula's other structure higher. It rests on a stored DFT result in the DFT code's r²SCAN, shifted by a fit to the scale of the DFT code's r²SCAN+rVV10. Only the shift depends on a structure that a learned potential relaxed."]}, "run_times": {"this_property": ["r²SCAN+rVV10 single point with band energies, 7 runs (36 atoms, 12 k-points): from 10 s (bands at 1 k-point) to 2.4 min (bands at 320 k-points) on 16 vCPUs, summing to 7.3 min.", "BoltzTraP2, band interpolation and Boltzmann transport (36 atoms, 25 bands, 290 irreducible k-points): 17 s on 4 vCPUs (Intel Xeon).", "Together these used 2.0 vCPU-hours."]}}